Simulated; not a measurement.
{"formula": "Ni2Pt2Cu3", "space_group": "C2/m", "property": "electric field gradients and quadrupole couplings", "method": {"name": "r²SCAN", "program": "our DFT code", "known_error": "These runs use our DFT code's usual PAW data, as the ground state did."}, "notes": ["The gradients are for atoms at rest. Vzz is the tensor's principal value of largest size. A coupling is the size of eQVzz/h, for the isotope's tabulated quadrupole moment Q (Stone, IAEA, INDC(NDS)-0833, 2021). A site's number counts its element's sites in the structure's order.", "Spin–orbit coupling is left out, which can move the gradients at and beside Pt. In our tests it moved some heavy elements' by next to nothing, and Bi's in Bi₂Se₃ by over half.", "At Ni, Cu1 and Cu2, a coarser mesh of k-points may change the gradient by up to a quarter, or by 0.04 × 10²¹ V/m² where it is small.", "We haven't compared a gradient at Pt with measurement, so the known error doesn't cover it.", "The gradients are those of the magnetic state, whose order, uneven filling of the orbitals or slight distortion can give a site a gradient or an asymmetry that the structure's symmetry forbids. Where it makes a site's atoms differ, the largest is given. An NQR line leaves out the hyperfine field of that order, which would split it.", "The remaining notes are on the crystal's structure and ground state.", "r²SCAN can give a metal moments that are too large, or that the real one lacks, and can choose the wrong order."], "caution": "Some of these results are doubtful; see the notes after them.", "values": {"sites": {"Ni": {"Vzz_1e21_V_per_m2": -1.79, "asymmetry": 0.39, "isotope": "61Ni", "quadrupole_coupling_size_MHz": 7.02, "highest_NQR_line_MHz": 3.6}, "Pt": {"Vzz_1e21_V_per_m2": 4.34, "asymmetry": 0.8, "Vzz_axis": "along b"}, "Cu1": {"Vzz_1e21_V_per_m2": 2.33, "asymmetry": 0.17, "isotope": "63Cu", "quadrupole_coupling_size_MHz": 12.4, "highest_NQR_line_MHz": 6.23}, "Cu2": {"Vzz_1e21_V_per_m2": -0.8, "asymmetry": 0.4, "isotope": "63Cu", "quadrupole_coupling_size_MHz": 4.24, "highest_NQR_line_MHz": 2.17}}}, "structure": {"cell": {"a": 8.151, "b": 3.669, "c": 5.882, "beta": 98.21}, "sites": [["Ni", "4i", 0.1426, 0, 0.4337], ["Pt", "4i", 0.4257, 0, 0.2821], ["Cu", "2a", 0, 0, 0], ["Cu", "4i", 0.2876, 0, 0.8565]], "relaxed_in": "r²SCAN", "starting_structure": "a calculated one from the Alexandria database"}, "ground_state": {"method": "r²SCAN", "program": "our DFT code", "energy_above_hull_meV_per_atom": 46, "magnetic_order": "antiferromagnetic", "kind_of_order_is_decided_in_this_method": false}, "notes_on_the_results": {"notes": ["By Löwdin's projections in our DFT code, Pt's d orbitals hold 9.17 electrons, and dxy + dx²−y² − (dxz + dyz)/2 − dz² is 0.00, with z along the axis of Vzz. These counts move charge from anions to cations, so they compare only between sites with like neighbours, and to about 0.03 electron. A positive imbalance makes Vzz more positive, but uneven p orbitals, which aren't counted, often outweigh it.", "The gradient at Pt is what is left of large parts that cancel.", "The gradient at Ni is less sure than the known error says. In our repeats of gradients over 0.3 × 10²¹ V/m² that passed our other checks, our DFT code's and VASP's sizes differed by over a quarter at 17 of 48 sites of Ni, against 4% of the sites of most other elements.", "Where the asymmetry is near 1, Vzz's sign and axis say little.", "The remaining notes are on the crystal's structure and ground state.", "The magnetic order is undecided, since the lowest states are too close to rank with confidence."]}, "run_times": {"this_property": ["Our DFT code, r²SCAN single point with electric field gradients (14 atoms, 1,152 k-points, spin-polarised): 3.2 min on 16 vCPUs (Intel Xeon).", "Our DFT code, r²SCAN single point with electric field gradients on a coarser k-mesh as a check (14 atoms, 540 k-points, spin-polarised): 92 s on 16 vCPUs (Intel Xeon).", "Our DFT code, r²SCAN single point (14 atoms, 648 k-points, spin-polarised): 69 s on 16 vCPUs (AMD EPYC).", "Together these used 95 vCPU-minutes."]}}